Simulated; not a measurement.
{"formula": "CuRhF6", "space_group": "R-3", "property": "relaxed structure and formation energy", "method": {"name": "r²SCAN", "program": "dft", "known_error": "On oxides and halides in our tests, it missed measured formation enthalpies by 0.07 eV per atom and volumes by 1% on average. Its competing phases and elements may have used any of our builds. Put on one zero, their energies agreed within 0.13 meV per atom in nine of ten, but about one magnetic run in fifty ended in another state."}, "notes": ["A learned potential took the relaxation's first steps, and DFT finished it. No distortion of lower symmetry was looked for, except any that an order of spins or orbitals brings, so the crystal may be unstable against one.", "The hull is built from a list of measured and predicted phases of these elements, in the same method. Most of those were relaxed by a learned potential and then loosely by DFT, which in a few left the potential's cell as it was.", "In our tests the cohesive energies of 22 transition metals missed by 0.4 eV per atom on average, and a compound carries its elements' errors in proportion.", "The formation energy is relative to fcc Cu, fcc Rh and F₂ molecules.", "Our list of phases has no other structure of this formula, so none was compared.", "The calculation leaves out spin–orbit coupling, which is strong on Rh, and can change or remove the moments, and with them the order and any gap.", "r²SCAN can choose the wrong magnetic order, or give one to a crystal that really has none."], "caution": "Some of these results are doubtful; see the notes after them.", "values": {"formation_energy_eV_per_atom": -1.784, "energy_above_hull_meV_per_atom": 0, "cohesive_energy_eV_per_atom": 3.61, "band_gap_eV": 0.29, "gap_is_direct": true, "least_direct_gap_eV": 0.29, "density_g_per_cm3": 5.09, "volume_Å3_per_atom": 11.44, "magnetic_order": "ferromagnetic", "kind_of_order_is_decided_in_this_method": true, "net_moment_μB_per_formula_unit": 2.0, "dimensions_of_bonding": 3, "is_polar": false, "nearest_neighbours_Å": {"Cu–F": 1.94, "Rh–F": 1.94}, "neighbours": {"Cu": "6 F at 1.94 Å [CuF₆ octahedron]", "Rh": "6 F at 1.94 Å [RhF₆ octahedron]", "F": "1 Cu at 1.94 Å and 1 Rh at 1.94 Å (Cu–F–Rh 135°)"}, "shortest_distances_of_other_pairs_Å": {"Cu–Rh": 3.59}, "lowest_mixture_of_other_formulas": [{"formula": "CuF3", "space_group": "R-3c", "share_of_atoms": 0.5, "formation_energy_eV_per_atom": -1.662, "structure_is_from": "our own calculations"}, {"formula": "RhF3", "space_group": "R-3c", "share_of_atoms": 0.5, "formation_energy_eV_per_atom": -1.811, "structure_is_from": "the Materials Project"}], "energy_above_that_mixture_meV_per_atom": -48}, "structure": {"cell": {"a": 4.855, "c": 13.453}, "sites": [["Cu", "3a", 0, 0, 0], ["Rh", "3b", 0, 0, 0.5], ["F", "18f", -0.001, 0.3478, 0.25]], "relaxed_in": "r²SCAN", "before_relaxation": {"source": "a calculated one from the Open Quantum Materials Database", "space_group": "R-3", "cell": {"a": 4.745, "c": 13.346}, "sites": [["Cu", "3a", 0, 0, 0], ["Rh", "3b", 0, 0, 0.5], ["F", "18f", 0.0024, 0.3263, 0.2495]]}}, "notes_on_the_results": {"notes": ["Through its 6 F, Cu shares corners with 6 Rh. Through its 6 F, Rh shares corners with 6 Cu.", "The relaxed crystal is itself among the listed phases, one from OQMD.", "The band gap is direct, at the zone-boundary point k = (0.5, 0, 0.5). Both edges of the gap belong to the minority spin. Here k is in the reciprocal axes of the conventional cell.", "Without a U, the gap in r²SCAN of a compound with moments on an open d shell can be several times too narrow."]}, "run_times": {"relaxation_and_ground_state": ["The learned potential PET-MAD, first guess at the structure, which DFT may not use (8 atoms): 12 s on 4 vCPUs (AMD EPYC).", "r²SCAN single point, 8 runs: from 6 s (8 atoms, 5×5×5 k-mesh, light settings) to 15 s (8 atoms, 8×8×8 k-mesh, spin-polarised) on 4 vCPUs (AMD EPYC), summing to 74 s.", "r²SCAN single point, 7 runs (spin-polarised): from 7 s (16 atoms, 64 k-points, light settings) to 19 s (16 atoms, 216 k-points) on 16 vCPUs (AMD EPYC), summing to 80 s.", "r²SCAN relaxation, 2 runs (spin-polarised): 8 s (8 atoms, 6×6×6 k-mesh, 7 steps) and 26 s (16 atoms, 216 k-points, 5 steps) on 16 vCPUs (AMD EPYC).", "r²SCAN single point (8 atoms, 5×5×5 k-mesh, spin-polarised, light settings): 14 s on 4 vCPUs (AMD EPYC).", "r²SCAN single point with band energies, 2 runs (8 atoms, 432 k-points, spin-polarised): 8 s (bands at 248 k-points) and 9 s (bands at 67 k-points) on 16 vCPUs (AMD EPYC).", "r²SCAN single point with band energies (8 atoms, 432 k-points, bands at 15 k-points, spin-polarised): 14 s on 4 vCPUs (AMD EPYC).", "Together these used 43 vCPU-minutes."]}}